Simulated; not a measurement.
{"step": "WO(OH)* → WO2* + H*", "face": "W(110)", "about": "Part of a network of reactions for the thermal atomic layer deposition of W on itself. The slab was cut from the crystal at rev-vdW-DF2's lattice (a = 3.172 Å), and is 6.7 Å thick, with its lowest 50% of atoms held. In rev-vdW-DF2's tests of this slab with Cl, CO and an adatom, a finer k-mesh than the energies' moved an energy of adsorption by up to 0.04 eV (2.1%), a wider cell (where the site was the same) by 0.010 eV (0.5%), and more held layers by 0.02 eV (0.8%), where the percentages are of those energies' mean size.", "method": "Plane-wave PAW DFT in our DFT code. rev-vdW-DF2 made the structures and vibrations, from starts that learned potentials proposed, and r²SCAN+rVV10, optB88-vdW and RPBE are single points on those structures. optB88-vdW is close kin to rev-vdW-DF2, so their agreement shows little, and RPBE has no dispersion, so it binds large fragments too weakly. A star marks what is adsorbed. Each fragment is alone in its cell on a clean face, where a film that grows is crowded and rough. Energies are electronic, with no zero-point energy unless they say so. The slab is W64, with its lowest 32 atoms held, in a cell of 1.14 nm² by 22.5 Å, with a dipole correction. Its k-mesh is 3×3 for structures and 3×3 for energies, which are extrapolated from a Gaussian smearing of 0.2 eV. Each energy had a search for lower electronic states. rev-vdW-DF2's also tested for a magnet, and the other methods have spin only where it found one. Wavenumbers are with the slab held still, so by the reduced mass the stretch of a bond to one of its atoms is too low, by up to about half where that atom is much the lighter. Reactants and products are each at their lowest found, and apart, from runs that aren't among those timed here. Atoms count as bonded within 1.22 times the sum of their covalent radii plus 0.1 Å, and hollows of different stacking aren't told apart.", "search": "The learned potential PET-MAD began 18 scans and 40 guesses with the bonds half made, and refined the lowest, which it also tried at 24 other places. Another learned potential climbed from 32 copies of the lowest tops. DFT tried 1 of the lowest paths, and a lower one may exist. Moves between sites and conformers are taken to be faster than the step. One calculator jumped between all these structures, which is the likely cause of any warning on its trajectory's energy.", "known_errors": ["Against 15 barriers of small molecules on Ru, Rh, Ir and NiAl, derived from measurements (three are those of functionals that match molecular beams, one of them RPBE), the mean absolute error was 0.41 eV (46% of the mean size) in rev-vdW-DF2, 0.50 (55%) in r²SCAN+rVV10, 0.35 (39%) in optB88-vdW and 0.16 (18%) in RPBE. On average rev-vdW-DF2 put the 7 from the gas 0.56 eV (77%) too low, the 5 splittings on the surface 0.29 eV (31%) too low and the 3 recombinations 0.28 eV (22%) too high. In rev-vdW-DF2, 29 differences between them of over 0.2 eV (0.87 on average) were 58% off, and 86% had the right sign. So rev-vdW-DF2 missed our pass mark (0.2 eV and 25%, with differences under 50% off and 85% right in sign). RPBE met it. Trends between faces are barely tested. No measured case had a halogen, a precursor or a large ligand, or was on Mo or a silicide.", "In all 26 whole reactions that were checked against tabulated enthalpies (of metal halides, carbonyls and RuO₄), all four methods put the way from the gaseous precursor to the film too far uphill, by a mean 1.6 to 1.9 eV a molecule (47% to 57% of the mean size). Their spread doesn't show this error, and how it's shared among the steps is unknown.", "A random 162 steps were searched again on PET-MAD alone, about three times as hard and from another seed. In rev-vdW-DF2 its top was over 0.1 eV lower (about 14% of a typical barrier) in 24, and that much higher in 11. Only 10 of the lower ones were converged saddles that lead to the products, and those were at most 0.5 eV lower.", "As a test of the program alone, VASP made r²SCAN+rVV10 single points on the same structures for 1099 steps of smaller fragments without spin. Its barriers differed from our DFT code's by a mean 0.004 eV (0.6% of their mean size), and by at most 0.03."], "outcome": "The top is a saddle that was converged on DFT's forces, with a negative curvature along its mode. DFT relaxations from its two sides gave the structures before and after it. Those could stop at 0.05 eV/Å, so either may be a shelf and no true minimum.", "top_above_the_reactants_eV": {"rev-vdW-DF2": 0.68, "r²SCAN+rVV10": 0.75, "optB88-vdW": 0.72, "RPBE": 0.7, "range": "0.07 eV, 10% of their mean size (0.07 eV without RPBE)"}, "reaction_energy_eV": {"rev-vdW-DF2": -0.73, "r²SCAN+rVV10": -0.81, "optB88-vdW": -0.73, "RPBE": -0.73, "range": "0.08 eV, 11% of their mean size (0.08 eV without RPBE)", "signs": "agree"}, "rates": {"about": "By transition-state theory, at kT/h over the highest in free energy of the top and the two sides, with no tunnelling, diffusion or count of equivalent paths. Where two fragments meet, a constant is per site, and is to be multiplied by both coverages. The adsorbate's atoms vibrate harmonically on a rigid slab, with imaginary modes and those under 50 cm⁻¹ raised to that, which understates the entropy of what is loosely bound.", "°C": [200, 300, 400], "forward": {"rev-vdW-DF2_zero_point_change_to_the_top_eV": -0.17, "rev-vdW-DF2_prefactor_over_the_top_at_300_°C_per_s": "8.6e+12", "log10_rate_constant_per_s": {"rev-vdW-DF2": [7.5, 8.5, 9.2], "r²SCAN+rVV10": [6.8, 7.9, 8.7], "optB88-vdW": [7.1, 8.2, 8.9], "RPBE": [7.3, 8.3, 9.1], "range": [0.7, 0.6, 0.5], "range_without_RPBE": [0.7, 0.6, 0.5]}}, "backward": {"rev-vdW-DF2_zero_point_change_to_the_top_eV": -0.06, "rev-vdW-DF2_prefactor_over_the_top_at_300_°C_per_s": "1.8e+13", "log10_rate_constant_per_s": {"rev-vdW-DF2": [-1.1, 1.5, 3.3], "r²SCAN+rVV10": [-2.7, 0.1, 2.1], "optB88-vdW": [-1.6, 1.1, 2.9], "RPBE": [-1.4, 1.3, 3.1], "range": [1.6, 1.4, 1.2], "range_without_RPBE": [1.6, 1.4, 1.2]}}}, "in_rev-vdW-DF2": {"apart": {"WO(OH)*": "W to 4 W; O to 1 W (×2)", "WO2*": "W to 4 W; O to 1 W (×2)", "H*": "H to 3 W"}, "along_the_path": {"before": {"eV_against_the_top_on_the_structures_mesh": -0.68, "parting_O2–H3_Å": 0.97, "bonded": "W to 4 W; O to 1 W (×2)"}, "top": {"eV_against_the_top_on_the_structures_mesh": 0.0, "parting_O2–H3_Å": 1.3, "bonded": "W to 4 W; O to 1 W (×2); H to 1 W"}, "after": {"eV_against_the_top_on_the_structures_mesh": -1.35, "parting_O2–H3_Å": 2.93, "bonded": "W to 4 W; O to 1 W (×2); H to 2 W"}}, "at_the_top": {"bonds_to_the_slab_Å": {"W1–W(s)": [2.56, 2.57, 2.84, 2.85], "O2–W(s)": [2.23], "H3–W(s)": [1.96], "O4–W(s)": [1.96]}, "own_bonds_Å": {"W1–O2": 1.92, "W1–O4": 1.92}, "bader_charge_e": -1.05, "bader_charges_e": {"W1": 0.92, "O2": -1.05, "H3": 0.13, "O4": -1.05}, "work_function_eV": {"clean": 5.02, "with_it": 5.0}, "d_band_centre_of_the_bonded_atoms_when_clean_eV": 0.0, "largest_move_of_a_slab_atom_Å": 0.32, "wavenumbers_cm-1": "1481i 96 115 164 179 206 270 407 530 617 640 1377", "structure_Å": "W1 0.00 0.00 1.93; O2 -1.40 1.26 2.32; H3 -1.68 2.38 1.72; O4 1.54 -1.10 2.23; W(s) 1.00 1.26 -0.06; W(s) 1.90 -1.39 0.32; W(s) -1.81 1.23 0.13; W(s) -0.91 -1.39 -0.03"}}, "run_times": ["a search for a fragment's poses with the learned potential PET-MAD (68 atoms): 484 s on 16 vCPUs (Intel Xeon).", "a search for a step's saddles with the learned potential PET-MAD (68 atoms): 577 s on 16 vCPUs (Intel Xeon).", "rev-vdW-DF2 search for a saddle and its ends in our DFT code, with the learned potential PET-MAD choosing the steps (68 atoms): 598 s on 16 vCPUs (AMD EPYC).", "rev-vdW-DF2 relaxation of a slab in our DFT code (64 atoms): 78 s on 16 vCPUs (Intel Xeon).", "rev-vdW-DF2 single point on a slab in our DFT code, with a search for lower electronic states, 3 runs (64 to 68 atoms): 35 to 778 s each on 16 vCPUs (AMD EPYC, Intel Xeon).", "r²SCAN+rVV10 single point on a slab in our DFT code, with a search for lower electronic states, 2 runs (64 to 68 atoms): 176 to 196 s each on 16 vCPUs (AMD EPYC, Intel Xeon).", "optB88-vdW single point on a slab in our DFT code, with a search for lower electronic states, 2 runs (64 to 68 atoms): 75 to 95 s each on 16 vCPUs (AMD EPYC, Intel Xeon).", "RPBE single point on a slab in our DFT code, with a search for lower electronic states, 2 runs (64 to 68 atoms): 36 to 43 s each on 16 vCPUs (AMD EPYC).", "searches for saddles and their ends with a learned potential, and not DFT (68 atoms): 13 s on one shared H100.", "rev-vdW-DF2 force constants of an adsorbate by finite differences in our DFT code (68 atoms): 1,699 s on 16 vCPUs (Intel Xeon)."]}